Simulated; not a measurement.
{"formula": "CeVO4Cl", "space_group": "C2/m", "property": "refractive index and optical absorption", "method": {"name": "r²SCAN by independent particles, moved to HSE06's gap, without excitons, local fields, phonons or spin–orbit coupling", "program": "dft", "known_error": "In our tests on 54 crystals with direct gaps over 1.2 eV, it missed the refractive index measured below the gap by 3% on average, while Abbe numbers were about a quarter too high, and absorption near the edge was often only half the measured."}, "notes": ["r²SCAN misplaces the f levels of Ce, so the transitions from or to them are unreliable.", "The onsets share the error of HSE06's gap. In our three tests on gaps that end in an empty f level, HSE06 without spin–orbit coupling lay 0 to 1.1 eV above the measured optical gap.", "The remaining notes are on the crystal's structure and ground state.", "The gap in r²SCAN is typically 20 to 30% too narrow, by our tests."], "caution": "Some of these results are doubtful; see the notes after them.", "values": {"refractive_index_at_long_wavelengths": 2.26, "electronic_permittivity": 5.12, "refractive_index_at_589_nm": 2.5, "refractive_index_at_589_nm_by_polarisation": {"along b": 2.27, "at 15° from c": 2.54, "at 31° from a": 2.68}, "birefringence_at_long_wavelengths": 0.275, "birefringence_at_589_nm": 0.417, "abbe_number": null, "onset_of_direct_absorption_at_1_per_μm_eV": 2.59, "onset_above_band_gap_eV": 0.16, "onset_of_direct_absorption_at_10_per_μm_eV": 2.77, "direct_absorption_at_589_nm_per_μm": 0, "efficiency_of_an_ideal_solar_cell_0.5_μm_thick_by_direct_absorption_percent": 11.0}, "structure": {"cell": {"a": 10.136, "b": 7.108, "c": 6.718, "beta": 106.1}, "sites": [["Ce", "4i", 0.2341, 0, 0.1277], ["V", "4i", 0.3628, 0, 0.7291], ["O", "4i", 0.2851, 0, 0.4725], ["O", "4i", 0.4654, 0, 0.2243], ["O", "8j", 0.1917, 0.3145, 0.1453], ["Cl", "4i", 0.0165, 0, 0.7661]], "relaxed_in": "r²SCAN", "starting_structure": "a calculated one from the Alexandria database"}, "ground_state": {"method": "r²SCAN", "program": "dft", "energy_above_hull_meV_per_atom": 0, "magnetic_order": "none"}, "notes_on_the_results": {"notes": ["Every transition is moved up by 1.03 eV, which makes the least direct gap 2.45 eV, as in HSE06. The band gap in HSE06 is 2.43 eV, and without phonons nothing is absorbed between the two.", "The transition across r²SCAN's least direct gap, at Γ, is forbidden or nearly so: its Kane energy 2|p|²/m is under 0.01 eV. The first transition at that point whose mean Kane energy is 1 eV or more lies 2.93 eV higher.", "Some polarisation reaches 1 per μm at 2.51 eV, and at 2.65 eV all of them do, a spread of 0.14 eV. The first polarisation lies nearly perpendicular to the ab plane and the last along b, 90° apart. In between, the strongest absorption falls back to 1.3 per μm, at 2.57 eV.", "Up to 9 eV, the mean ε₂, smoothed by 0.1 eV, has peaks of 5.8 at 3.0 eV, 3.8 at 5.7 eV and 4.4 at 7.0 eV.", "The mean index rises by 0.3907 from 656 to 486 nm, for an Abbe number of 3.9, which doesn't count, since the crystal absorbs at or near those wavelengths.", "Sunlight (AM1.5G) offers 7.1 mA/cm² above the band gap of 2.43 eV, of which a film 500 nm thick on a mirror, with no reflection at its front, absorbs 5.6. With only the radiative loss of a perfect absorber with that gap, a film's efficiency would be 11.0%.", "Spin–orbit coupling, which is left out, narrows the least direct gap by 0.06 eV, and may move the onsets by as much."]}, "run_times": {"this_property": ["HSE06 single point with band energies (14 atoms, 75 k-points, bands at 8 k-points): 3.8 min on 16 vCPUs (AMD EPYC).", "r²SCAN single point with independent-particle optics (14 atoms, 72 k-points, 138 bands, k·p interpolation between the k-points): 60 s on 4 vCPUs (AMD EPYC).", "r²SCAN single point with independent-particle optics (14 atoms, 72 k-points, 1 k-point for the optics, 54 empty bands): 27 s on 4 vCPUs (AMD EPYC).", "Together these used 66 vCPU-minutes."]}}